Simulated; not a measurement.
{"formula": "CaInIrO6", "space_group": "P-31c", "property": "pair of antisites", "of": {"defect": "Ca and In on each other's sites", "charge": 0}, "method": {"name": "r²SCAN supercell, relaxed in a fixed cell", "program": "dft", "known_error": "It wasn't checked against measurement; in our tests larger cells changed it by up to 0.52 eV, and may change it by more where the two atoms aren't neighbours or leave their sites."}, "notes": ["Two nearby atoms of unlike elements, from among Ca, In and Ir, were exchanged in a ferromagnetic supercell of 54 atoms that repeats every 9.3 Å, and all atoms were relaxed in the fixed cell.", "The values leave out spin–orbit coupling.", "The remaining notes are on the crystal's structure and ground state.", "Without a U, r²SCAN can turn an insulating oxide or halide with moments into a metal.", "The magnetic orders were compared without spin–orbit coupling, which is strong on Ir, and can change which is lowest.", "r²SCAN can give a metal moments that are too large, or that the real one lacks, and can choose the wrong order."], "caution": "The crystal's structure or ground state is in some doubt; see the notes after the results.", "structure": {"cell": {"a": 5.391, "c": 9.562}, "sites": [["Ca", "2b", 0, 0, 0], ["In", "2c", "1/3", "2/3", 0.25], ["Ir", "2d", "2/3", "1/3", 0.25], ["O", "12i", 0.0361, 0.3825, 0.638]], "relaxed_in": "r²SCAN", "starting_structure": "a calculated one from the Alexandria database"}, "values": {"energy_to_exchange_two_nearby_atoms_eV": 0.29}, "ground_state": {"method": "r²SCAN", "program": "dft", "energy_above_hull_meV_per_atom": 120, "magnetic_order": "ferromagnetic"}, "notes_on_the_results": {"notes": ["The cheapest pair is Ca–In (3.92 Å), whose exchange takes 0.29 eV.", "The mean distance to the atoms that were nearest to each site goes from 2.37 to 2.24 Å with In on Ca's site (6 O) and from 2.16 to 2.28 Å with Ca on In's site (6 O).", "It changes the crystal's net moment by +0.06 μB.", "A learned potential (PET-OMat) gave DFT its first guesses, and found no other low minimum by pushing the atoms around this pair, leaving aside any in which it goes back. Also relaxed: In–Ir (3.11 Å), 0.91 eV higher. That comparison is only on the relaxation's coarser k-points. A further pair was relaxed only with that potential, which puts Ca–Ir (3.92 Å) higher, though it can misrank them.", "The remaining notes are on the crystal's structure and ground state.", "The Ir ions lie on a symmetry axis and, by a rough count from the net moment, may have their d level partly filled. Uniform strains that split it led to no clearly lower state, but no run started from a Jahn–Teller distortion that alternates from ion to ion. So r²SCAN could have missed a gap that needs such a distortion, or an order of the orbitals or charges."]}, "run_times": {"this_property": ["The learned potential PET-OMat, relaxations of a supercell with an antisite pair (54 atoms, 3 defect positions): 53 s on 16 vCPUs (AMD EPYC).", "r²SCAN relaxation in a fixed cell, 3 runs (54 atoms, 3×3×3 k-mesh, spin-polarised): from 81 s (6 steps) to 96 s (5 steps) on 16 vCPUs, summing to 4.4 min.", "r²SCAN single point, 3 runs (spin-polarised): from 50 s (54 atoms, 3×3×3 k-mesh) to 4.8 min (54 atoms, 180 k-points) on 16 vCPUs, summing to 7.0 min.", "r²SCAN single point (18 atoms, 81 k-points, spin-polarised): 14 s on 4 vCPUs (AMD EPYC).", "Together these used 3.3 vCPU-hours.", "Its runs, timed or not, include those on the perfect crystal."]}}